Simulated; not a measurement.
{"formula": "Ba3SbBO3", "space_group": "P6_3/mmc", "property": "pair of antisites", "of": {"defect": "Ba and Sb on each other's sites", "charge": 0}, "method": {"name": "r²SCAN+rVV10 supercell, relaxed in a fixed cell", "program": "dft", "known_error": "It wasn't checked against measurement; in our tests larger cells changed it by up to 0.52 eV, and may change it by more where the two atoms aren't neighbours or leave their sites."}, "notes": ["Two nearby atoms of unlike elements, from among B, Ba and Sb, were exchanged in a supercell of 64 atoms that repeats every 11.1 Å, and all atoms were relaxed in the fixed cell.", "Only the neutral defect was calculated, though in a crystal with a gap a charged one may cost less.", "An element's sites are numbered in the order in which the structure lists them.", "The values leave out spin–orbit coupling.", "The remaining notes are on the crystal's structure and ground state.", "The gap in r²SCAN+rVV10 is typically 20 to 30% too narrow, by our tests."], "values": {"energy_to_exchange_two_nearby_atoms_eV": 9.39}, "structure": {"cell": {"a": 5.571, "c": 14.535}, "sites": [["Ba", "2b", 0, 0, 0.25], ["Ba", "4f", "1/3", "2/3", 0.6094], ["Sb", "2a", 0, 0, 0], ["B", "2c", "1/3", "2/3", 0.25], ["O", "6h", 0.4774, 0.9548, 0.25]], "relaxed_in": "r²SCAN+rVV10", "starting_structure": "a calculated one, made by putting other elements into a structure from the Materials Project or the Crystallography Open Database and relaxing it with the learned potential PET-OMat"}, "ground_state": {"method": "r²SCAN+rVV10", "program": "dft", "energy_above_hull_meV_per_atom": 0, "magnetic_order": "none"}, "notes_on_the_results": {"notes": ["The cheapest pair that stays exchanged is Ba2–Sb (6.63 Å), whose exchange takes 9.39 eV.", "The mean distance to the atoms that were nearest to each site goes from 2.74 to 4.25 Å with Sb on Ba2's site (3 O) and from 3.60 to 3.80 Å with Ba on Sb's site (8 Ba). One Sb atom moves by 1.2 Å.", "The exchanged atoms' moments: Ba +0.4 μB, against +0.0 on its own site. Each is counted in a sphere whose size follows the atom's shortest bond, so part of a change can come from that. It has a moment of 2.00 μB. The crystal's gap in r²SCAN+rVV10 is 1.89 eV, and the swap leaves 1.0 electrons in it, about 0.2 eV above the valence band, and 3.0 electrons in it, about 0.6 eV above the valence band (from 0.4 to 0.8 eV in this cell), and 7.0 empty states in it, about 1.6 eV above the valence band (from 1.3 to 1.8 eV in this cell). Further empty levels lie down to about 0.1 eV under the conduction band, and further filled levels lie up to about 0.2 eV above the valence band.", "A learned potential (PET-OMat) gave DFT its first guesses, and looked for other minima only for other pairs. Also relaxed: B–Sb (4.85 Å) from its first guess, 0.21 eV higher; B–Sb (4.85 Å) from a pushed guess, 0.24 eV higher. Ba1–Sb (3.63 Å), Ba2–Sb (3.59 Å), B–Ba1 (3.22 Å) and Ba2–Sb (6.53 Å) don't count, since on relaxing one of the two atoms goes back to its own site, or to another site of its element, or a like atom takes the site that it left. But the exchange of Ba1–Sb (3.63 Å) then leaves another defect, with an atom of Ba 2.7 Å from the nearest Ba site. That takes only about 3.3 eV, on the relaxation's k-points and with no further check, so the crystal may disorder more easily than its swap suggests. Further pairs were relaxed only with that potential, which puts B–Ba1 (6.43 Å) higher, though it can misrank them, but can't rule out Ba1–Sb (6.65 Å) and B–Ba2 (3.81 Å)."]}, "run_times": {"this_property": ["The learned potential PET-OMat, relaxations of a supercell with an antisite pair, 2 runs (64 atoms): 2.0 min (5 defect positions) and 2.3 min (4 defect positions) on 16 vCPUs.", "r²SCAN+rVV10 relaxation in a fixed cell, 13 runs (64 atoms, 2×2×2 k-mesh): from 29 s (6 steps) to 3.4 min (24 steps) on 16 vCPUs (Intel Xeon), summing to 18 min.", "r²SCAN+rVV10 single point, 17 runs (64 atoms, spin-polarised): from 40 s (2×2×2 k-mesh) to 3.0 min (18 k-points) on 16 vCPUs, summing to 22 min.", "r²SCAN+rVV10 single point, 2 runs (16 atoms): 12 s (72 k-points) and 16 s (32 k-points) on 4 vCPUs (Intel Xeon).", "Together these used 12 vCPU-hours.", "Its runs, timed or not, include those on the perfect crystal."]}}